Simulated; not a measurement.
{"formula": "C20H18O8", "space_group": "P-1", "property": "band gap", "method": {"name": "HSE06, without phonons or spin–orbit coupling, but for the values that name the coupling", "program": "dft", "known_error": ""}, "notes": ["Coordinates of k are in the reciprocal axes of the conventional cell."], "values": {"band_gap_eV": 1.3, "gap_type": "indirect", "valence_top_at": "zone-boundary point k = (0.5, 0.5, 0)", "conduction_bottom_at": "zone-boundary point k = (0, 0, 0.5)", "least_direct_gap_eV": 1.36, "least_direct_gap_at": "zone-boundary point k = (0.5, 0.5, 0)", "band_gap_with_spin_orbit_eV": 1.3}, "structure": {"cell": {"a": 6.622, "b": 7.678, "c": 9.201, "alpha": 66.39, "beta": 69.65, "gamma": 81.24}, "sites": [["C", "2i", 0.0023, 0.3131, 0.1763], ["C", "2i", 0.0136, 0.8544, 0.4422], ["C", "2i", 0.0312, 0.5367, 0.7572], ["C", "2i", 0.1806, 0.0533, 0.5175], ["C", "2i", 0.1881, 0.7386, 0.8498], ["C", "2i", 0.1969, 0.9069, 0.4588], ["C", "2i", 0.225, 0.4521, 0.7194], ["C", "2i", 0.3087, 0.9145, 0.962], ["C", "2i", 0.3839, 0.6526, 0.809], ["C", "2i", 0.4115, 0.5114, 0.7381], ["H", "2i", 0.0286, 0.7413, 0.3967], ["H", "2i", 0.1101, 0.5024, 0.2565], ["H", "2i", 0.2512, 0.339, 0.6722], ["H", "2i", 0.2372, 0.018, 0.0191], ["H", "2i", 0.3232, 0.0923, 0.5292], ["H", "2i", 0.3609, 0.7865, 0.0499], ["H", "2i", 0.3855, 0.7188, 0.379], ["H", "2i", 0.4452, 0.9736, 0.8499], ["H", "2i", 0.4757, 0.3125, 0.1735], ["O", "2i", 0.1409, 0.8676, 0.9185], ["O", "2i", 0.1795, 0.2381, 0.1371], ["O", "2i", 0.3874, 0.8195, 0.4237], ["O", "2i", 0.4065, 0.5636, 0.3055]], "relaxed_in": "r²SCAN+rVV10", "starting_structure": "a measured one from the Crystallography Open Database"}, "ground_state": {"method": "r²SCAN+rVV10", "program": "dft", "energy_above_hull_meV_per_atom": 277, "band_gap_eV": 0.81, "magnetic_order": "none"}, "notes_on_the_results": {"notes": ["Spin–orbit coupling doesn't change the gap in r²SCAN on this structure, and so is taken not to change HSE06's.", "The remaining notes are on the crystal's structure and ground state.", "Its volume ends 9% smaller than in the measured structure from which it began. The calculation leaves out thermal and zero-point expansion."]}, "run_times": {"this_property": ["HSE06 single point with band energies (46 atoms, 45 k-points, bands at 8 k-points): 46 s on 32 vCPUs (Intel Xeon).", "r²SCAN single point, 2 runs (46 atoms): 8 s (36 k-points) and 14 s (112 k-points) on 16 vCPUs (AMD EPYC).", "r²SCAN single point with band energies, 2 runs (46 atoms, 60 k-points): 16 s (bands at 45 k-points) and 23 s (bands at 197 k-points) on 16 vCPUs.", "r²SCAN+SOC single point with band energies (46 atoms, 45 k-points, with a search for the band edges over many further k-points): 22 s on 16 vCPUs (Intel Xeon).", "Together these used 47 vCPU-minutes.", "Of these, the runs added for a study of the band edges with spin–orbit coupling (methods run: r²SCAN, r²SCAN+SOC) used 22 vCPU-minutes.", "A calculation may also rest on runs that weren't added for it."]}}